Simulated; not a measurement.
{"series": "C adatoms on faces of Ru", "what_changes": "the face", "about": "These values are gathered from the members' own records, and the series may have further members that aren't given here. A pair of members is compared in the methods that have both. The methods disagree on it if two put it in opposite orders, each by more than any stated margin, and it's otherwise too close to tell if one is within that margin. Signs are counted likewise. A percentage is null where the mean size is within the margin. Agreement between methods doesn't show that they're right.", "quantities": [{"quantity": "barrier for hopping, in the easiest direction, in eV", "methods_and_checks": ["Plane-wave PAW in the DFT code. Sites and paths were searched on a learned potential that was corrected to each member's first method, and were converged in every semilocal one, while any hybrid's values are single points. A barrier for hopping is the highest saddle on the lowest route that was found from the adatom's lowest site to a copy of it, less that site's energy. On flat faces, mostly of metals, r²SCAN+rVV10's barriers have a median error of 26% against 87 measurements, which misses our mark of 20%."], "members": [{"member": "Ru(0001)", "note": "Its own record lists a doubt.", "r²SCAN+rVV10": 0.796, "PBEsol": 0.806, "RPBE": 0.747}, {"member": "Ru(10-10)", "note": "Its own record lists a doubt.", "PBEsol": 0.803, "r²SCAN+rVV10": 0.724, "RPBE": 0.684}], "agreement": {"margin": 0.02, "all methods": {"on_each_member's_sign": {"agree": 2, "disagree": 0}, "on_each_pair's_order": {"agree": 0, "disagree": 0, "too_close_to_tell": 1}}, "PBEsol against r²SCAN+rVV10": {"on_each_member's_sign": {"agree": 2, "disagree": 0}, "on_each_pair's_order": {"agree": 0, "disagree": 0, "too_close_to_tell": 1}, "mean_difference": 0.0445, "mean_absolute_difference_as_percent_of_the_mean_size": 5.9, "mean_absolute_difference_in_changes_between_members_as_percent_of_their_mean_size": 95.8}, "RPBE against r²SCAN+rVV10": {"on_each_member's_sign": {"agree": 2, "disagree": 0}, "on_each_pair's_order": {"agree": 1, "disagree": 0}, "mean_difference": -0.0445, "mean_absolute_difference_as_percent_of_the_mean_size": 5.9, "mean_absolute_difference_in_changes_between_members_as_percent_of_their_mean_size": 12.5}}}, {"quantity": "adsorption energy, in eV", "methods_and_checks": ["Plane-wave PAW in the DFT code. Sites and paths were searched on a learned potential that was corrected to each member's first method, and were converged in every semilocal one, while any hybrid's values are single points. An adsorption energy is from the clean slab and the free atom, and is negative where the atom binds. Against 26 measured adsorption energies of metal atoms, nearly all on metals, r²SCAN+rVV10's median error is 26% (0.53 eV; always guessing the measured median gives 15%), and it binds too strongly in 21. That misses our mark of 10%."], "members": [{"member": "Ru(0001)", "note": "Its own record lists a doubt.", "r²SCAN+rVV10": -7.716, "PBEsol": -8.269, "RPBE": -7.322}, {"member": "Ru(10-10)", "note": "Its own record lists a doubt.", "PBEsol": -7.974, "r²SCAN+rVV10": -7.282, "RPBE": -6.941}], "agreement": {"margin": 0.02, "all methods": {"on_each_member's_sign": {"agree": 2, "disagree": 0}, "on_each_pair's_order": {"agree": 1, "disagree": 0}}, "PBEsol against r²SCAN+rVV10": {"on_each_member's_sign": {"agree": 2, "disagree": 0}, "on_each_pair's_order": {"agree": 1, "disagree": 0}, "mean_difference": -0.623, "mean_absolute_difference_as_percent_of_the_mean_size": 8.3, "mean_absolute_difference_in_changes_between_members_as_percent_of_their_mean_size": 32.0}, "RPBE against r²SCAN+rVV10": {"on_each_member's_sign": {"agree": 2, "disagree": 0}, "on_each_pair's_order": {"agree": 1, "disagree": 0}, "mean_difference": 0.368, "mean_absolute_difference_as_percent_of_the_mean_size": 4.9, "mean_absolute_difference_in_changes_between_members_as_percent_of_their_mean_size": 12.2}}}]}